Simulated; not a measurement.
{"material": "amorphous SiO₂/largely crystalline HfO₂ with an oxide layer of 50% Mo and 50% P", "family": "dipole layers between amorphous silica and largely crystalline hafnia", "design": {"dopant": "Mo", "codopant": "P", "share": 50}, "added_cations_1e14_per_cm2": {"Mo": 3.63, "P": 3.63}, "method": "Learned potentials made this structure. NEP89 quenched the two films, and PET-MAD relaxed them, and then, with every mass set to 25 u, melted the middle of the stack at 5000 K, held it at 3200 K for 4.5 ps, cooled it to 1400 K in 9 ps and then to 100 K, and relaxed it. r²SCAN at 500 eV (PAW, Γ point, dipole correction) then relaxed it for up to 12 steps, towards 0.12 eV/Å. Atoms tagged 0 stayed where the potentials put them, and those tagged 2 moved as one body. The undoped stacks' and crystalline oxides' values were calculated beforehand in the DFT code, with the same PAW files. A threshold shift is the vacuum step of a blank, which is the same stack with a layer of HfO₂, less this stack's. In trials with P alone, no chain of bonds joined the silica to the hafnia in 3 of 16 cells. The shift of such a cell is that of two separate faces with the oxide between them, and not of a bonded gate stack.", "check_against_measurements": "This method missed its check: for six elements, differences between mean shifts were 0.32 V off, where 0.25 was allowed and predicting no change gives 0.44. That supports a large change's direction, and not its size. The other quantities are unchecked. No measured shift was compared for Mo. No measured shift was compared for P.", "limits": "There is no silicon channel, gate metal or fixed charge, and the layer was put at the interface by hand. The potentials have no explicit long-range electrostatics. PET-MAD's energies favour large dipoles more than r²SCAN's do, so it probably exaggerates differences between layers. The slab's free faces can set its gap. The melt's height is fixed by an assumed volume for each oxide, which the added thickness mostly repeats.", "note": "This is one small glass. Its step scatters from glass to glass by 0.6 to 1.2 V, depending on the layer, so only the mean of many is a prediction. A state's shares are as the DFT code divides it among the atoms, and another division would give other shares.", "zero_of_the_shifts": "The blank only adds HfO₂ to HfO₂, which should shift nothing, yet its vacuum step lies 0.26 ± 0.05 V from that of the stack with no layer, for an unknown cause. So the zero of these shifts is unsure by about that much, and those from the blank were mostly more negative than the measured ones.", "threshold_shift_of_all_cells_V": {"mean": -0.335, "standard_error": 0.084, "cells": 124, "mean_from_the_stack_with_no_layer": -0.061}, "r2SCAN": {"vacuum_step_hafnia_less_silica_eV": -0.501, "slab_gap_eV": 1.727, "highest_filled_state_shares": {"O": 0.93, "Si": 0.0, "Hf": 0.06, "Mo": 0.0, "P": 0.0}, "lowest_empty_state_shares": {"O": 0.4, "Si": 0.0, "Hf": 0.02, "Mo": 0.58, "P": 0.01}, "threshold_shift_V": -0.465, "largest_force_left_eV_per_angstrom": 1.222, "dopants": {"Mo": {"effective_coordination_number": 4.05, "oxygen_bond_angstrom": 1.804, "share_of_its_oxygens_on_Si": 0.17, "share_of_its_oxygens_on_Hf": 0.44}, "P": {"effective_coordination_number": 3.93, "oxygen_bond_angstrom": 1.536, "share_of_its_oxygens_on_Si": 0.2, "share_of_its_oxygens_on_Hf": 0.4}}, "Si_O_Si_bridges": 44, "oxygens_on_one_Si": 8, "O_O_bonds": 0}, "HSE06_on_that_structure": {"vacuum_step_hafnia_less_silica_eV": -0.535, "slab_gap_eV": 2.703}, "structure_from_the_learned_potentials": {"cell_angstrom": [10.5, 10.5, 30.0], "elements": "O Si Si Si O O O Si O O O O O O O Si O O Si Si O O Si O O Si O O Si O Si O Si O Si O O O Si O O O O O Si Si O O O Si O O O O Si O O Si O O O O O Si O Si O Si Si Si O O O O Hf O O O Hf Hf O Hf O Hf Hf O O Hf O O O O Hf O O O O Hf Hf O O O Hf O O Hf O O O O Hf O Hf Hf O O Hf Hf Hf O O O O O O O O O Hf O O Hf Hf Hf Hf O O O O Hf O O O O O Mo O O Mo P O O O P O O O O O O P O O O O Mo O P O O Mo O O O", "tags": "000101011001010100111011011100010111100000010000100101010111101011000101121212111112222212121112122222221121222112121211212212111121221211222111111111111111111111111111111111", "positions_angstrom": [[7.743, 0.365, 5.363], [9.655, 6.299, 7.982], [7.18, 1.645, 6.238], [8.373, 6.854, 10.895], [1.966, 5.513, 5.565], [2.445, 3.348, 9.461], [10.245, 7.582, 7.197], [1.54, 9.69, 9.996], [2.067, 0.679, 10.513], [6.762, 8.245, 5.168], [7.498, 1.3, 7.816], [10.384, 9.693, 9.933], [8.402, 5.485, 7.331], [2.406, 7.803, 13.758], [0.429, 5.288, 7.903], [10.312, 0.505, 13.255], [3.124, 0.401, 6.589], [3.268, 7.054, 7.327], [2.141, 9.01, 12.749], [3.596, 4.164, 12.463], [6.834, 6.306, 10.949], [9.973, 4.476, 5.611], [5.228, 6.6, 11.045], [5.088, 8.075, 11.76], [5.882, 6.712, 7.156], [9.724, 5.437, 13.377], [8.418, 8.417, 11.28], [7.698, 10.303, 9.82], [1.796, 0.036, 7.459], [5.55, 1.588, 6.038], [4.544, 6.226, 7.914], [1.923, 8.623, 11.163], [3.195, 3.532, 8.006], [9.137, 6.646, 9.476], [0.62, 3.149, 12.205], [0.75, 1.796, 13.086], [9.855, 3.898, 12.882], [1.057, 1.199, 8.354], [6.973, 10.341, 8.365], [4.412, 6.795, 5.029], [4.245, 4.676, 7.531], [9.366, 8.758, 5.177], [4.045, 2.17, 8.114], [4.352, 5.51, 11.926], [7.913, 9.271, 5.757], [8.308, 4.665, 5.934], [7.144, 5.593, 5.13], [2.264, 9.379, 8.505], [1.997, 4.028, 12.225], [2.872, 6.86, 5.749], [5.365, 10.351, 8.007], [4.66, 6.504, 9.516], [7.734, 9.245, 7.406], [4.297, 2.876, 11.775], [6.051, 6.814, 5.544], [0.34, 2.662, 10.666], [7.751, 3.126, 5.908], [8.968, 9.826, 10.74], [0.801, 9.742, 13.325], [5.482, 0.171, 11.272], [0.642, 5.824, 13.981], [1.903, 3.441, 6.994], [9.237, 6.178, 12.054], [0.908, 4.65, 6.471], [3.455, 9.951, 12.749], [4.987, 9.584, 12.377], [0.64, 10.018, 6.488], [0.274, 8.526, 5.997], [4.538, 0.976, 7.156], [1.503, 2.019, 9.72], [1.712, 7.989, 5.359], [9.229, 0.274, 12.063], [3.988, 3.63, 16.498], [2.174, 5.722, 23.15], [7.604, 4.051, 19.535], [10.147, 2.227, 22.943], [5.642, 5.797, 16.567], [2.174, 9.223, 23.153], [5.304, 2.053, 20.717], [10.063, 5.813, 20.904], [3.837, 9.553, 15.612], [2.372, 3.85, 19.77], [5.992, 0.185, 16.712], [3.64, 9.221, 24.55], [6.304, 0.478, 23.448], [7.42, 2.23, 23.151], [4.892, 5.728, 22.966], [6.304, 7.476, 23.449], [0.854, 0.397, 21.32], [4.935, 0.475, 24.923], [8.91, 0.578, 20.379], [7.75, 3.978, 24.967], [5.075, 9.288, 20.746], [1.204, 2.073, 19.46], [8.984, 9.121, 18.823], [7.417, 9.228, 23.153], [8.793, 4.001, 21.104], [3.64, 2.221, 24.55], [8.897, 2.226, 24.531], [10.189, 7.477, 24.898], [7.749, 0.479, 24.966], [10.145, 5.726, 22.943], [3.639, 5.722, 24.548], [4.892, 9.227, 22.967], [6.502, 9.02, 19.159], [2.578, 0.51, 19.824], [2.492, 7.471, 24.966], [6.638, 5.804, 19.345], [2.492, 3.972, 24.966], [4.935, 7.473, 24.923], [1.06, 0.472, 23.431], [8.594, 5.822, 14.594], [7.82, 7.416, 18.914], [1.06, 3.971, 23.428], [6.218, 0.392, 21.398], [2.492, 0.471, 24.971], [4.893, 5.743, 20.616], [8.897, 5.725, 24.531], [10.19, 2.184, 20.775], [0.824, 4.036, 21.221], [10.19, 3.973, 24.899], [5.746, 7.455, 21.3], [10.188, 0.476, 24.899], [4.935, 3.975, 24.924], [4.268, 4.233, 18.904], [4.893, 2.228, 22.967], [6.836, 2.162, 19.293], [4.262, 6.747, 18.73], [10.105, 9.18, 20.646], [0.714, 7.486, 21.213], [2.175, 2.22, 23.152], [1.455, 7.071, 15.296], [1.059, 7.473, 23.428], [8.896, 9.226, 24.531], [7.614, 0.216, 18.827], [7.419, 5.727, 23.151], [9.428, 2.941, 18.935], [3.16, 9.293, 20.654], [7.75, 7.476, 24.965], [6.304, 3.977, 23.449], [10.145, 9.226, 22.943], [3.332, 2.319, 20.696], [8.744, 7.464, 20.743], [6.003, 3.998, 21.139], [3.418, 1.578, 15.161], [4.98, 0.25, 15.32], [1.066, 4.48, 18.277], [10.219, 5.752, 16.475], [4.217, 5.527, 17.408], [4.235, 2.922, 15.191], [8.067, 7.076, 16.836], [6.351, 2.648, 9.84], [10.229, 2.57, 16.322], [9.11, 6.682, 15.817], [2.641, 0.15, 17.757], [4.628, 0.537, 19.524], [8.143, 4.25, 17.317], [0.419, 0.162, 16.668], [8.559, 0.836, 17.073], [9.278, 5.594, 19.024], [1.413, 9.79, 17.567], [2.827, 6.064, 16.346], [5.796, 9.976, 13.768], [9.527, 0.725, 14.728], [7.118, 2.394, 12.414], [9.891, 4.09, 17.574], [9.938, 7.849, 15.31], [9.762, 1.096, 16.214], [5.623, 2.326, 14.943], [2.991, 5.417, 20.78], [5.887, 2.018, 11.331], [1.533, 8.476, 16.875], [0.919, 9.665, 19.032], [3.818, 3.963, 14.078]]}, "structure_after_r2SCAN": {"cell_angstrom": [10.5, 10.5, 30.0], "elements": "O Si Si Si O O O Si O O O O O O O Si O O Si Si O O Si O O Si O O Si O Si O Si O Si O O O Si O O O O O Si Si O O O Si O O O O Si O O Si O O O O O Si O Si O Si Si Si O O O O Hf O O O Hf Hf O Hf O Hf Hf O O Hf O O O O Hf O O O O Hf Hf O O O Hf O O Hf O O O O Hf O Hf Hf O O Hf Hf Hf O O O O O O O O O Hf O O Hf Hf Hf Hf O O O O Hf O O O O O Mo O O Mo P O O O P O O O O O O P O O O O Mo O P O O Mo O O O", "tags": "000101011001010100111011011100010111100000010000100101010111101011000101121212111112222212121112122222221121222112121211212212111121221211222111111111111111111111111111111111", "positions_angstrom": [[7.743, 0.365, 5.363], [9.655, 6.299, 7.982], [7.18, 1.645, 6.238], [8.328, 6.738, 10.828], [1.966, 5.513, 5.565], [2.438, 3.331, 9.453], [10.245, 7.582, 7.197], [1.554, 9.621, 9.991], [2.079, 0.614, 10.5], [6.762, 8.245, 5.168], [7.498, 1.3, 7.816], [10.404, 9.571, 9.904], [8.402, 5.485, 7.331], [2.52, 7.629, 13.668], [0.429, 5.288, 7.903], [10.33, 0.29, 13.174], [3.124, 0.401, 6.589], [3.268, 7.054, 7.327], [2.185, 8.844, 12.694], [3.76, 3.917, 12.419], [6.788, 6.236, 10.822], [9.973, 4.476, 5.611], [5.194, 6.471, 11.026], [5.054, 7.908, 11.778], [5.882, 6.712, 7.156], [9.67, 5.234, 13.186], [8.479, 8.264, 11.338], [7.717, 10.151, 9.796], [1.796, 0.036, 7.459], [5.55, 1.588, 6.038], [4.544, 6.226, 7.914], [1.982, 8.517, 11.096], [3.195, 3.532, 8.006], [9.109, 6.708, 9.418], [0.728, 2.952, 12.302], [0.83, 1.54, 13.078], [9.936, 3.651, 12.976], [1.057, 1.199, 8.354], [6.973, 10.341, 8.365], [4.412, 6.795, 5.029], [4.245, 4.676, 7.531], [9.366, 8.758, 5.177], [4.045, 2.17, 8.114], [4.404, 5.321, 11.894], [7.913, 9.271, 5.757], [8.308, 4.665, 5.934], [7.144, 5.593, 5.13], [2.264, 9.379, 8.505], [2.142, 3.77, 12.437], [2.872, 6.86, 5.749], [5.365, 10.351, 8.007], [4.59, 6.466, 9.512], [7.734, 9.245, 7.406], [4.333, 2.757, 11.434], [6.051, 6.814, 5.544], [0.42, 2.604, 10.737], [7.751, 3.126, 5.908], [8.987, 9.668, 10.709], [0.788, 9.498, 13.236], [5.523, -0.02, 11.234], [0.566, 5.842, 13.61], [1.903, 3.441, 6.994], [9.116, 5.755, 11.79], [0.908, 4.65, 6.471], [3.473, 9.825, 12.716], [4.989, 9.42, 12.352], [0.64, 10.018, 6.488], [0.274, 8.526, 5.997], [4.538, 0.976, 7.156], [1.532, 1.977, 9.731], [1.712, 7.989, 5.359], [9.244, 0.165, 11.978], [3.491, 3.258, 16.213], [2.112, 5.246, 22.834], [7.517, 3.588, 19.228], [10.085, 1.75, 22.627], [5.486, 5.262, 16.258], [2.113, 8.746, 22.837], [5.256, 1.578, 20.433], [10.071, 5.35, 20.578], [4.105, 9.275, 15.695], [2.304, 3.412, 19.487], [6.4, -0.298, 16.613], [3.579, 8.745, 24.234], [6.243, 0.002, 23.132], [7.358, 1.753, 22.835], [4.83, 5.251, 22.65], [6.243, 7.0, 23.133], [0.804, -0.057, 21.012], [4.874, -0.001, 24.607], [8.869, 0.12, 20.102], [7.689, 3.502, 24.651], [4.99, 8.826, 20.443], [1.132, 1.656, 19.158], [8.9, 8.646, 18.557], [7.356, 8.751, 22.838], [8.735, 3.544, 20.779], [3.578, 1.744, 24.234], [8.835, 1.75, 24.215], [10.128, 7.0, 24.582], [7.687, 0.003, 24.65], [10.084, 5.249, 22.627], [3.577, 5.245, 24.232], [4.83, 8.75, 22.651], [6.412, 8.569, 18.888], [2.513, 0.104, 19.582], [2.43, 6.994, 24.651], [6.526, 5.322, 19.036], [2.431, 3.495, 24.65], [4.874, 6.996, 24.608], [0.999, -0.005, 23.115], [8.536, 5.655, 14.354], [7.702, 6.966, 18.731], [0.998, 3.495, 23.112], [6.168, -0.089, 21.087], [2.43, -0.006, 24.655], [4.836, 5.283, 20.344], [8.835, 5.249, 24.215], [10.107, 1.727, 20.477], [0.78, 3.566, 20.948], [10.129, 3.497, 24.583], [5.713, 6.992, 20.976], [10.126, -0.0, 24.583], [4.874, 3.498, 24.609], [4.174, 3.813, 18.569], [4.831, 1.752, 22.652], [6.787, 1.696, 19.014], [4.198, 6.377, 18.436], [10.042, 8.738, 20.34], [0.675, 7.029, 20.876], [2.113, 1.744, 22.837], [1.417, 6.845, 15.084], [0.998, 6.996, 23.113], [8.834, 8.749, 24.215], [7.543, -0.249, 18.511], [7.357, 5.25, 22.836], [9.389, 2.551, 18.647], [3.071, 8.846, 20.335], [7.688, 7.0, 24.649], [6.243, 3.501, 23.133], [10.084, 8.75, 22.627], [3.286, 1.892, 20.408], [8.704, 7.002, 20.497], [5.942, 3.532, 20.833], [3.657, 1.185, 14.736], [5.232, -0.052, 15.323], [0.93, 4.251, 18.198], [10.16, 5.392, 16.196], [4.072, 5.143, 17.152], [4.272, 2.555, 15.146], [7.972, 6.682, 16.641], [6.861, 2.449, 10.09], [10.352, 2.279, 16.112], [9.063, 6.398, 15.646], [2.624, -0.107, 17.512], [4.566, 0.09, 19.246], [8.092, 3.834, 17.016], [0.511, -0.179, 16.268], [8.754, 0.543, 16.997], [9.14, 5.191, 18.741], [1.432, 9.504, 17.274], [2.709, 5.723, 16.067], [5.886, 9.746, 13.702], [9.447, 0.496, 14.566], [6.808, 2.104, 12.812], [9.822, 3.766, 17.352], [9.89, 7.612, 15.268], [9.845, 0.828, 16.029], [5.672, 2.034, 15.557], [2.934, 4.987, 20.47], [5.937, 1.82, 11.378], [1.666, 8.198, 16.604], [0.832, 9.328, 18.679], [4.37, 3.552, 13.898]]}, "run_times": ["melt and quench of 2 cells with the learned potential PET-MAD, 64 runs (174 atoms): 2,265 to 5,448 s each on 4 vCPUs (AMD EPYC, Intel Xeon).", "r²SCAN relaxation, 127 runs (174 atoms): 117 to 1,138 s each on 16 vCPUs (AMD EPYC, Intel Xeon).", "HSE06 single point, 4 runs (174 atoms): 547 to 857 s each on 16 vCPUs (AMD EPYC)."]}